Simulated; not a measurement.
{"formula": "Bi6GaO12", "space_group": "R-3", "property": "band gap", "method": {"name": "HSE06, without phonons or spin–orbit coupling", "program": "dft", "known_error": "In our tests HSE06 and r²SCAN disagreed on which magnets are half-metals, as on Co₂MnSi and Co₂FeSi, and we have no test of one spin's gap against measurement."}, "notes": ["HSE06 exaggerates a metal's splitting of the spins, and can make a half-metal of one that really has no such gap, or no moments.", "The calculation keeps the crystal's symmetry, so it could miss a gap that needs orbitals or charges to order, or atoms to pair.", "The remaining notes are on the crystal's structure and ground state.", "Without a U, r²SCAN can turn an insulating oxide or halide with moments into a metal.", "r²SCAN can give a metal moments that are too large, or that the real one lacks, and can choose the wrong order."], "caution": "Some of these results are doubtful; see the notes after them.", "structure": {"cell": {"a": 10.014, "c": 9.49}, "sites": [["Bi", "18f", 0.0525, 0.2554, 0.6674], ["Ga", "3a", 0, 0, 0], ["O", "18f", 0.0398, 0.2121, 0.3862], ["O", "18f", 0.0486, 0.1912, 0.8896]], "relaxed_in": "r²SCAN", "starting_structure": "a calculated one from the Alexandria database"}, "values": {"band_gap_eV": 0.0, "gap_of_one_spin_eV": 3.8, "sizes_of_the_largest_moments_within_atomic_spheres_μB": {"O": 0.24}}, "ground_state": {"method": "r²SCAN", "program": "dft", "energy_above_hull_meV_per_atom": 141, "band_gap_eV": 0.0, "band_gap_with_spin_orbit_eV": 0.0, "magnetic_order": "ferromagnetic", "kind_of_order_is_decided_in_this_method": false}, "notes_on_the_results": {"notes": ["It is a half-metal in HSE06: the majority spin has a gap of 3.80 eV, with the Fermi level about 0.3 eV above the gap's lower edge.", "In r²SCAN it isn't a half-metal.", "HSE06's run for the gap ends with other moments than the ground state's: the net moment per formula unit goes from 1.73 to 3.00 μB.", "The remaining notes are on the crystal's structure and ground state.", "The magnetic order is undecided, since the lowest states are too close to rank with confidence.", "By the formula's charges, its Bi has a partly filled s shell, so in the real crystal those ions may split into two valences, and have no moments. In our tests the lowest forms of BaBiO₃, SrBiO₃ and BiO₂ had two Bi sites and no moments."]}, "run_times": {"this_property": ["HSE06 single point with band energies (19 atoms, 4×4×4 k-mesh, bands at 6 k-points, spin-polarised): 12 min on 16 vCPUs (AMD EPYC)."]}}